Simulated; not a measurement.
{"formula": "MnS2", "space_group": "Pa-3", "property": "the elastic constants, and the bulk, shear and Young's moduli", "method": {"name": "small strains, starting from the crystal as relaxed in vdW-DF3-opt2", "program": "VASP 6.6.1", "run_in": "vdW-DF3-opt2", "as_run": ["VASP strained the relaxed crystal, in vdW-DF3-opt2."], "in_general": "The cell is strained slightly along each independent direction, its atoms are relaxed, and the elastic constants are read from the stresses, in the ground state's own method and magnetic order. The moduli are Hill's means for a dense polycrystal at 0 K. They say how a perfect crystal gives at first, and nothing of when it yields or breaks. Our DFT code, VASP or ABINIT gives the forces and stresses, and our own scripts fit the constants to them. Outside our DFT code they also relax the atoms, and they correct VASP's stress for its cutoff.", "caveats": ["The ground state's runs didn't search the filling of the open d or f shell, so a state of lower energy, perhaps with a gap, may have been missed."]}, "notes": ["VASP strained the relaxed crystal, in vdW-DF3-opt2."], "structure": {"cell": {"a": 5.493}, "sites": [["Mn", "4a", 0, 0, 0], ["S", "8c", 0.38, 0.38, 0.38]], "relaxed_in": "vdW-DF3-opt2", "starting_structure": "a measured one from the Crystallography Open Database"}, "values": {"bulk_modulus_in_GPa": 149, "shear_modulus_in_GPa": 106, "Young's_modulus_in_GPa": 257}, "notes_on_the_results": {"notes": ["Elastic constants in GPa (atoms relaxed under strains of about 2%): C₁₁ = 362, C₁₂ = 42.5, C₄₄ = 79.8.", "A polycrystal, by Hill's mean: bulk modulus 149 GPa, shear modulus 106 GPa, Young's modulus 257 GPa, Poisson's ratio 0.21."]}, "run_times": {"this_calculation": ["The learned potential PET-OMat, finite-difference Hessian to precondition DFT's relaxation, 3 runs (12 atoms): 11 to 12 s each on 4 vCPUs (AMD EPYC), summing to 34 s.", "VASP, vdW-DF3-opt2 relaxation in a fixed cell for the elastic constants, 3 runs (12 atoms, 11×11×11 k-mesh, spin-polarised): from 8.1 min (2 steps) to 93 min (3 steps) on 16 vCPUs (AMD EPYC), summing to 3.1 h.", "Together these used 50 vCPU-hours."]}}